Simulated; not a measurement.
{"material": "amorphous Sc₀.₆Si₀.₄O₁.₀₃N₀.₄₄ on Si", "family": "amorphous insulators on silicon, germanium and other cubic channels", "design": {"channel": "Si", "host": "Sc", "guest": "Si", "share": 0.4, "nitrogen": 0.3}, "what": "one periodic stack of amorphous Sc₀.₆Si₀.₄O₁.₀₃N₀.₄₄ and Si(001), with two interfaces", "formula": "Sc31N27O64Si109", "method": "A stack is periodic, with two abrupt interfaces on Si(001), and has no native oxide, interlayer, hydrogen or fixed charge. The insulator has just enough extra anions to take the electrons of the faces' cut bonds. The insulator was melted and quenched between the faces by the learned potential PET-MAD, with every mass set to 25 u, under restraints that keep the channel whole, its back bonds free of anions, the anions apart and the film unpolarised. Then r²SCAN relaxed it for up to about eight steps at one k-point, with the channel's inner planes held, and lined up the two sides by the potentials at their atoms. The insulator's edges are medians over 6 cells of the glass alone, which PET-MAD quenched and r²SCAN relaxed. They are from PBE0 with 1/ε∞ of exact exchange, in one snapshot of PET-MAD's zero-point and 300 K vibrations. The channel's edges are HSE06's at r²SCAN's lattice, with the valence edge raised as spin–orbit coupling raises r²SCAN's. The code is our DFT code, but for the channel's lattice and spin–orbit shift and the glass's ε∞, which are VASP's.", "check_against_measurements": {"summary": "This method failed its check, against internal photoemission from one group on 12 channels and photoemission from seven groups on silicon. Between channels, a change in the insulator's conduction edge over the channel's valence edge was 0.68 eV off (root mean square), where 0.5 was allowed and predicting no change gives 0.70. A change of insulator was 0.69 eV off for electrons, against 0.64, and 0.87 for holes, against 0.92. Without silica, both were about twice as far off as predicting no change. Against internal photoemission, the conduction edges of insulators other than silica lay 0.5 eV too low on silicon, on average, and 0.5 eV too high on germanium. Barriers for holes were 0.7 eV too high on average, and Al₂O₃'s and HfO₂'s on silicon 0.9 to 2.3 eV too high. Nine of the alloy channels weren't compared, SiGe among them. The channel's gap, which the barrier for electrons subtracts, is unchecked, as are the density, the permittivity and the bonds.", "properties": {}}, "caveats": ["The potential feels no long-range field, and it sets where the ions near the interface end up, and so the interface's dipole. Melting eight pairs again in r²SCAN moved their mean barriers by up to 0.7 eV, and the standard errors leave that out.", "A stack has a gap if r²SCAN gives it over 0.3 eV at its one k-point. The others are averaged in, and the mean is unsound if they are the majority.", "By our own rule, a cell is partly crystallised if its cations' strongest Bragg peak is over half a perfect crystal's. Glassy ones have 0.15 to 0.4 of it, and some lie between.", "The hybrid's gaps of these glasses can miss those of real films by about 2 eV either way. Silica's is 9.9 eV against a measured 8.9 (Afanas'ev and Stesmans, 2000)."], "against_photoemission": "This very pair wasn't compared. In the check's Sc₂O₃ on Si, the insulator's conduction edge over the channel's valence edge is 0.33 eV below one group's measured value, and the barrier for holes is 0.51 eV above what follows from that group's gap of the insulator. Nitrogen moves the valence edge, and this design may miss by another amount.", "this_stack": {"electron_barrier_ev": 1.209, "hole_barrier_ev": 2.963, "r2scan_gap_at_one_k_point_ev": 1.245}, "mean_of_all_stacks": {"electron_barrier_ev": 1.802, "hole_barrier_ev": 2.37, "percent_with_a_gap": 80.0}, "partly_crystallised": false, "strongest_bragg_peak_of_the_cations": 0.234, "mean_atom_of_the_channel_faces": {"bonds_to_insulator_anions": 2.0, "bonds_to_insulator_cations": 0.188, "bonds_along_the_face": 0.0, "share_with_under_four_bonds": 0.062}, "largest_force_left_ev_angstrom": 0.087, "quench_ps": 13.8, "structure_from_learned_potential": {"lattice_angstrom": [[10.88, 0.0, 0.0], [0.0, 10.88, 0.0], [0.0, 0.0, 31.108]], "sites_fractional": [["Si", 0.9764, 0.9733, 0.4306], ["Si", 0.2729, 0.2688, 0.4338], ["Si", 0.9764, 0.4525, 0.4339], ["Si", 0.279, 0.7626, 0.4454], ["Si", 0.4955, 0.9697, 0.44], ["Si", 0.771, 0.2509, 0.4417], ["Si", 0.4836, 0.4703, 0.4358], ["Si", 0.7848, 0.7508, 0.443], ["Si", 0.1281, 0.3672, 0.3889], ["Si", 0.385, 0.1176, 0.3966], ["Si", 0.136, 0.8666, 0.3971], ["Si", 0.3741, 0.6202, 0.3962], ["Si", 0.6302, 0.3625, 0.3958], ["Si", 0.8649, 0.1161, 0.3911], ["Si", 0.633, 0.8584, 0.3971], ["Si", 0.8773, 0.6113, 0.3953], ["Si", 0.9957, 0.2427, 0.3488], ["Si", 0.2519, 0.9989, 0.3518], ["Si", 0.0034, 0.745, 0.3522], ["Si", 0.2491, 0.5029, 0.3493], ["Si", 0.5026, 0.245, 0.3507], ["Si", 0.7417, 0.9914, 0.3494], ["Si", 0.4994, 0.7454, 0.3516], ["Si", 0.7464, 0.4959, 0.3509], ["Si", 0.125, 0.125, 0.306], ["Si", 0.375, 0.375, 0.306], ["Si", 0.125, 0.625, 0.306], ["Si", 0.375, 0.875, 0.306], ["Si", 0.625, 0.125, 0.306], ["Si", 0.875, 0.375, 0.306], ["Si", 0.625, 0.625, 0.306], ["Si", 0.875, 0.875, 0.306], ["Si", 0.0, 0.0, 0.2623], ["Si", 0.25, 0.25, 0.2623], ["Si", 0.0, 0.5, 0.2623], ["Si", 0.25, 0.75, 0.2623], ["Si", 0.5, 0.0, 0.2623], ["Si", 0.75, 0.25, 0.2623], ["Si", 0.5, 0.5, 0.2623], ["Si", 0.75, 0.75, 0.2623], ["Si", 0.125, 0.375, 0.2186], ["Si", 0.375, 0.125, 0.2186], ["Si", 0.125, 0.875, 0.2186], ["Si", 0.375, 0.625, 0.2186], ["Si", 0.625, 0.375, 0.2186], ["Si", 0.875, 0.125, 0.2186], ["Si", 0.625, 0.875, 0.2186], ["Si", 0.875, 0.625, 0.2186], ["Si", 0.0, 0.25, 0.1749], ["Si", 0.25, 0.0, 0.1749], ["Si", 0.0, 0.75, 0.1749], ["Si", 0.25, 0.5, 0.1749], ["Si", 0.5, 0.25, 0.1749], ["Si", 0.75, 0.0, 0.1749], ["Si", 0.5, 0.75, 0.1749], ["Si", 0.75, 0.5, 0.1749], ["Si", 0.125, 0.125, 0.1312], ["Si", 0.375, 0.375, 0.1312], ["Si", 0.125, 0.625, 0.1312], ["Si", 0.375, 0.875, 0.1312], ["Si", 0.625, 0.125, 0.1312], ["Si", 0.875, 0.375, 0.1312], ["Si", 0.625, 0.625, 0.1312], ["Si", 0.875, 0.875, 0.1312], ["Si", 0.998, 0.004, 0.0846], ["Si", 0.2499, 0.2481, 0.0835], ["Si", 0.0018, 0.4972, 0.0868], ["Si", 0.2495, 0.7491, 0.0915], ["Si", 0.4939, 0.0102, 0.0847], ["Si", 0.7492, 0.2525, 0.0861], ["Si", 0.5026, 0.4984, 0.0867], ["Si", 0.7484, 0.7547, 0.0865], ["Si", 0.1141, 0.3644, 0.0392], ["Si", 0.3814, 0.1411, 0.0339], ["Si", 0.1353, 0.8734, 0.0473], ["Si", 0.3644, 0.6211, 0.048], ["Si", 0.634, 0.3846, 0.0409], ["Si", 0.8691, 0.1319, 0.0386], ["Si", 0.6209, 0.8829, 0.0424], ["Si", 0.8851, 0.6347, 0.0459], ["Si", 0.9559, 0.2809, 0.9892], ["Si", 0.2689, 0.9773, 0.0], ["Si", 0.0327, 0.735, 0.0013], ["Si", 0.2223, 0.5157, 0.0026], ["Si", 0.537, 0.265, 0.9862], ["Si", 0.7187, 0.032, 0.9961], ["Si", 0.4666, 0.7682, 0.007], ["Si", 0.7792, 0.5044, 0.0], ["Sc", 0.6118, 0.3041, 0.8773], ["N", 0.9424, 0.5185, 0.8376], ["O", 0.9812, 0.2091, 0.9401], ["N", 0.5677, 0.6219, 0.6747], ["Si", 0.8399, 0.2436, 0.7459], ["Sc", 0.1839, 0.8233, 0.5603], ["N", 0.733, 0.939, 0.8232], ["N", 0.1956, 0.496, 0.8655], ["Sc", 0.6439, 0.4609, 0.6967], ["N", 0.978, 0.8207, 0.9594], ["Sc", 0.8589, 0.0501, 0.6923], ["O", 0.365, 0.8963, 0.8591], ["Sc", 0.5597, 0.5461, 0.9283], ["O", 0.073, 0.5248, 0.6681], ["O", 0.1674, 0.7849, 0.7022], ["O", 0.8702, 0.0878, 0.8721], ["O", 0.3296, 0.4827, 0.7746], ["O", 0.6237, 0.8317, 0.9047], ["O", 0.8897, 0.859, 0.4479], ["N", 0.8941, 0.336, 0.4579], ["Sc", 0.6345, 0.5895, 0.5275], ["Si", 0.9069, 0.224, 0.8904], ["Sc", 0.9193, 0.9788, 0.813], ["Sc", 0.3448, 0.3567, 0.9067], ["Si", 0.4225, 0.6633, 0.6655], ["O", 0.9134, 0.093, 0.6194], ["O", 0.5968, 0.1213, 0.8656], ["N", 0.3891, 0.8657, 0.4621], ["O", 0.7025, 0.1856, 0.4847], ["O", 0.2531, 0.4124, 0.6242], ["O", 0.6251, 0.1408, 0.9776], ["O", 0.298, 0.1938, 0.9013], ["O", 0.9049, 0.928, 0.7502], ["N", 0.2884, 0.8467, 0.7833], ["O", 0.9281, 0.2175, 0.7052], ["Si", 0.9507, 0.0214, 0.5228], ["O", 0.3813, 0.8775, 0.9809], ["O", 0.3301, 0.2474, 0.7682], ["Sc", 0.2825, 0.0697, 0.7707], ["N", 0.517, 0.7414, 0.5374], ["Si", 0.4576, 0.8711, 0.5125], ["N", 0.7168, 0.1472, 0.7381], ["N", 0.1257, 0.0693, 0.8072], ["N", 0.1467, 0.1887, 0.6015], ["O", 0.8321, 0.8365, 0.6773], ["O", 0.6301, 0.4129, 0.5619], ["Sc", 0.3587, 0.5513, 0.8363], ["O", 0.4962, 0.6924, 0.9634], ["N", 0.3707, 0.9145, 0.5583], ["O", 0.5233, 0.3286, 0.7167], ["O", 0.6455, 0.3252, 0.6432], ["Sc", 0.4934, 0.3673, 0.778], ["O", 0.4402, 0.396, 0.8494], ["O", 0.3655, 0.2501, 0.576], ["N", 0.8767, 0.4064, 0.9736], ["O", 0.2289, 0.7112, 0.4924], ["N", 0.5875, 0.8653, 0.6141], ["Si", 0.8466, 0.8016, 0.7288], ["O", 0.8432, 0.8183, 0.5969], ["O", 0.6317, 0.101, 0.5675], ["Si", 0.606, 0.0167, 0.6159], ["N", 0.0369, 0.2728, 0.8617], ["Sc", 0.0486, 0.2901, 0.4999], ["O", 0.27, 0.9772, 0.7094], ["N", 0.0232, 0.9083, 0.5479], ["O", 0.9994, 0.7914, 0.8273], ["Si", 0.9131, 0.6743, 0.8431], ["N", 0.7944, 0.3218, 0.8877], ["Si", 0.2082, 0.471, 0.6696], ["Sc", 0.7909, 0.7715, 0.9421], ["Sc", 0.2132, 0.6088, 0.9196], ["O", 0.316, 0.5694, 0.6794], ["O", 0.8022, 0.9925, 0.5214], ["Sc", 0.7285, 0.727, 0.6365], ["O", 0.2101, 0.3727, 0.7095], ["O", 0.7662, 0.9653, 0.9524], ["O", 0.1848, 0.7869, 0.9045], ["Sc", 0.1618, 0.5583, 0.521], ["Si", 0.0726, 0.427, 0.8413], ["N", 0.5191, 0.3497, 0.9394], ["Si", 0.9903, 0.2006, 0.596], ["Si", 0.0564, 0.2105, 0.8104], ["N", 0.1296, 0.626, 0.9804], ["O", 0.4626, 0.0154, 0.7904], ["O", 0.9248, 0.3333, 0.5974], ["O", 0.055, 0.4896, 0.4782], ["Si", 0.4251, 0.8776, 0.811], ["O", 0.9687, 0.1633, 0.5426], ["O", 0.0033, 0.0523, 0.4749], ["Si", 0.0932, 0.8861, 0.9316], ["Sc", 0.8963, 0.7329, 0.5467], ["Sc", 0.7057, 0.9978, 0.8889], ["O", 0.0722, 0.6652, 0.5596], ["O", 0.7011, 0.0591, 0.6528], ["Si", 0.2846, 0.8292, 0.7301], ["Sc", 0.5465, 0.2766, 0.5882], ["Sc", 0.1422, 0.1288, 0.9114], ["O", 0.7709, 0.6974, 0.4926], ["O", 0.1935, 0.2221, 0.4742], ["Sc", 0.8319, 0.4936, 0.9109], ["N", 0.1775, 0.9972, 0.957], ["O", 0.8805, 0.6855, 0.894], ["Sc", 0.304, 0.0631, 0.6008], ["Sc", 0.4469, 0.8113, 0.9128], ["O", 0.6602, 0.5079, 0.8737], ["O", 0.6065, 0.5188, 0.7649], ["O", 0.4064, 0.7692, 0.7072], ["Si", 0.1605, 0.9171, 0.6749], ["N", 0.529, 0.7646, 0.8074], ["O", 0.0646, 0.9678, 0.8868], ["N", 0.7259, 0.5925, 0.9577], ["O", 0.5518, 0.5266, 0.4768], ["Sc", 0.6352, 0.1004, 0.8009], ["O", 0.3973, 0.6346, 0.8935], ["O", 0.8208, 0.3951, 0.7489], ["N", 0.556, 0.9874, 0.493], ["O", 0.1709, 0.3839, 0.5451], ["O", 0.9144, 0.1874, 0.79], ["N", 0.1121, 0.3514, 0.7914], ["O", 0.6418, 0.3015, 0.8089], ["Sc", 0.778, 0.4363, 0.6057], ["Sc", 0.5973, 0.1857, 0.687], ["N", 0.7018, 0.7901, 0.7485], ["Si", 0.4703, 0.8055, 0.5853], ["O", 0.284, 0.4642, 0.9569], ["Sc", 0.9352, 0.5151, 0.7076], ["Sc", 0.9771, 0.9248, 0.6166], ["O", 0.3892, 0.7152, 0.6174], ["Sc", 0.1709, 0.8782, 0.843], ["O", 0.3726, 0.3739, 0.4503], ["Si", 0.6851, 0.8017, 0.8033], ["Si", 0.2304, 0.312, 0.5865], ["Si", 0.24, 0.3678, 0.7604], ["Sc", 0.7468, 0.4706, 0.8131], ["O", 0.7989, 0.5285, 0.6642], ["O", 0.4832, 0.1001, 0.6311], ["O", 0.9212, 0.6738, 0.7345], ["N", 0.1881, 0.9118, 0.6219], ["O", 0.7752, 0.6826, 0.8194], ["O", 0.7717, 0.6063, 0.5771], ["Sc", 0.5546, 0.6877, 0.7431], ["O", 0.031, 0.9803, 0.6798], ["Si", 0.6736, 0.0671, 0.5156]]}, "structure_after_r2scan": {"lattice_angstrom": [[10.88, 0.0, 0.0], [0.0, 10.88, 0.0], [0.0, 0.0, 31.108]], "sites_fractional": [["Si", 0.9745, 0.9788, 0.4304], ["Si", 0.2725, 0.2729, 0.4347], ["Si", 0.9745, 0.4588, 0.4331], ["Si", 0.2769, 0.7697, 0.4449], ["Si", 0.4943, 0.9761, 0.4392], ["Si", 0.7692, 0.2566, 0.4414], ["Si", 0.4806, 0.4752, 0.436], ["Si", 0.7842, 0.7577, 0.4425], ["Si", 0.1271, 0.3701, 0.3895], ["Si", 0.3839, 0.1229, 0.3966], ["Si", 0.1345, 0.8722, 0.3972], ["Si", 0.3716, 0.6239, 0.3966], ["Si", 0.6283, 0.3679, 0.3962], ["Si", 0.8627, 0.1195, 0.3911], ["Si", 0.6317, 0.8631, 0.3973], ["Si", 0.8758, 0.617, 0.3951], ["Si", 0.9964, 0.2443, 0.3489], ["Si", 0.2529, 0.0011, 0.3515], ["Si", 0.0037, 0.748, 0.3519], ["Si", 0.2495, 0.5036, 0.3493], ["Si", 0.5034, 0.2478, 0.3505], ["Si", 0.7425, 0.9926, 0.349], ["Si", 0.4993, 0.7467, 0.3516], ["Si", 0.7469, 0.4976, 0.3506], ["Si", 0.125, 0.125, 0.306], ["Si", 0.375, 0.375, 0.306], ["Si", 0.125, 0.625, 0.306], ["Si", 0.375, 0.875, 0.306], ["Si", 0.625, 0.125, 0.306], ["Si", 0.875, 0.375, 0.306], ["Si", 0.625, 0.625, 0.306], ["Si", 0.875, 0.875, 0.306], ["Si", 0.0, 0.0, 0.2623], ["Si", 0.25, 0.25, 0.2623], ["Si", 0.0, 0.5, 0.2623], ["Si", 0.25, 0.75, 0.2623], ["Si", 0.5, 0.0, 0.2623], ["Si", 0.75, 0.25, 0.2623], ["Si", 0.5, 0.5, 0.2623], ["Si", 0.75, 0.75, 0.2623], ["Si", 0.125, 0.375, 0.2186], ["Si", 0.375, 0.125, 0.2186], ["Si", 0.125, 0.875, 0.2186], ["Si", 0.375, 0.625, 0.2186], ["Si", 0.625, 0.375, 0.2186], ["Si", 0.875, 0.125, 0.2186], ["Si", 0.625, 0.875, 0.2186], ["Si", 0.875, 0.625, 0.2186], ["Si", 0.0, 0.25, 0.1749], ["Si", 0.25, 0.0, 0.1749], ["Si", 0.0, 0.75, 0.1749], ["Si", 0.25, 0.5, 0.1749], ["Si", 0.5, 0.25, 0.1749], ["Si", 0.75, 0.0, 0.1749], ["Si", 0.5, 0.75, 0.1749], ["Si", 0.75, 0.5, 0.1749], ["Si", 0.125, 0.125, 0.1312], ["Si", 0.375, 0.375, 0.1312], ["Si", 0.125, 0.625, 0.1312], ["Si", 0.375, 0.875, 0.1312], ["Si", 0.625, 0.125, 0.1312], ["Si", 0.875, 0.375, 0.1312], ["Si", 0.625, 0.625, 0.1312], ["Si", 0.875, 0.875, 0.1312], ["Si", 0.9965, 0.0059, 0.0853], ["Si", 0.2485, 0.2499, 0.0839], ["Si", 0.0003, 0.4987, 0.087], ["Si", 0.2483, 0.7504, 0.0916], ["Si", 0.4933, 0.0108, 0.085], ["Si", 0.7477, 0.2541, 0.0862], ["Si", 0.5016, 0.4996, 0.0871], ["Si", 0.7469, 0.7566, 0.0871], ["Si", 0.1135, 0.3663, 0.0394], ["Si", 0.3795, 0.1423, 0.0345], ["Si", 0.1332, 0.8766, 0.048], ["Si", 0.3643, 0.6219, 0.0483], ["Si", 0.6325, 0.3874, 0.0409], ["Si", 0.8687, 0.1343, 0.0387], ["Si", 0.6209, 0.8841, 0.0424], ["Si", 0.8831, 0.6383, 0.0464], ["Si", 0.954, 0.2856, 0.9902], ["Si", 0.2673, 0.9795, 0.0011], ["Si", 0.0314, 0.7387, 0.0026], ["Si", 0.221, 0.5193, 0.0036], ["Si", 0.5352, 0.2665, 0.9872], ["Si", 0.7176, 0.0356, 0.9967], ["Si", 0.4654, 0.7704, 0.008], ["Si", 0.7776, 0.508, 0.0011], ["Sc", 0.6081, 0.3092, 0.8784], ["N", 0.9356, 0.5244, 0.8381], ["O", 0.9791, 0.2142, 0.9409], ["N", 0.5603, 0.6312, 0.676], ["Si", 0.8328, 0.2495, 0.746], ["Sc", 0.1795, 0.8317, 0.5578], ["N", 0.7261, 0.9446, 0.8248], ["N", 0.1885, 0.5032, 0.8657], ["Sc", 0.635, 0.4684, 0.6966], ["N", 0.974, 0.8234, 0.9605], ["Sc", 0.8498, 0.0552, 0.6918], ["O", 0.3558, 0.9009, 0.86], ["Sc", 0.5574, 0.5498, 0.9293], ["O", 0.0681, 0.5293, 0.6717], ["O", 0.161, 0.794, 0.7018], ["O", 0.8665, 0.0935, 0.8725], ["O", 0.3228, 0.4896, 0.7754], ["O", 0.6173, 0.8395, 0.9056], ["O", 0.8896, 0.8654, 0.4501], ["N", 0.8916, 0.3433, 0.4574], ["Sc", 0.6297, 0.6005, 0.5267], ["Si", 0.9032, 0.2287, 0.8913], ["Sc", 0.912, 0.9851, 0.8132], ["Sc", 0.3423, 0.3628, 0.9073], ["Si", 0.4151, 0.6733, 0.6661], ["O", 0.9073, 0.107, 0.6189], ["O", 0.5923, 0.1277, 0.866], ["N", 0.3878, 0.8724, 0.4615], ["O", 0.7004, 0.1962, 0.4856], ["O", 0.2458, 0.4229, 0.6244], ["O", 0.6238, 0.143, 0.9771], ["O", 0.2929, 0.2006, 0.9023], ["O", 0.8948, 0.9351, 0.7508], ["N", 0.2808, 0.8545, 0.7836], ["O", 0.9219, 0.2213, 0.7057], ["Si", 0.9464, 0.0337, 0.5218], ["O", 0.3783, 0.8796, 0.9826], ["O", 0.3253, 0.2531, 0.7698], ["Sc", 0.2753, 0.0765, 0.772], ["N", 0.5105, 0.7502, 0.5377], ["Si", 0.4539, 0.8798, 0.5119], ["N", 0.709, 0.1545, 0.7379], ["N", 0.1179, 0.0756, 0.8076], ["N", 0.1407, 0.1994, 0.6009], ["O", 0.814, 0.8453, 0.6794], ["O", 0.6253, 0.4253, 0.5626], ["Sc", 0.3526, 0.5592, 0.837], ["O", 0.4941, 0.6969, 0.9636], ["N", 0.3668, 0.9245, 0.558], ["O", 0.5178, 0.3353, 0.7175], ["O", 0.6375, 0.3344, 0.6432], ["Sc", 0.4883, 0.3745, 0.7793], ["O", 0.4366, 0.4046, 0.85], ["O", 0.3607, 0.2618, 0.5768], ["N", 0.8775, 0.4123, 0.9747], ["O", 0.2255, 0.723, 0.4929], ["N", 0.5839, 0.8742, 0.6135], ["Si", 0.8339, 0.8091, 0.73], ["O", 0.8473, 0.8265, 0.5991], ["O", 0.6256, 0.1105, 0.567], ["Si", 0.6004, 0.0259, 0.615], ["N", 0.0303, 0.2799, 0.8616], ["Sc", 0.0482, 0.2966, 0.4979], ["O", 0.2622, 0.9872, 0.7098], ["N", 0.0206, 0.9206, 0.5468], ["O", 0.9915, 0.7974, 0.8283], ["Si", 0.9061, 0.6799, 0.8441], ["N", 0.7891, 0.3249, 0.8906], ["Si", 0.2041, 0.4772, 0.6706], ["Sc", 0.7885, 0.7757, 0.9441], ["Sc", 0.2074, 0.6133, 0.9206], ["O", 0.3091, 0.5791, 0.6801], ["O", 0.7986, 0.0024, 0.5223], ["Sc", 0.7243, 0.7378, 0.6357], ["O", 0.214, 0.3753, 0.7092], ["O", 0.7666, 0.9699, 0.9528], ["O", 0.1779, 0.7909, 0.9053], ["Sc", 0.1586, 0.567, 0.5198], ["Si", 0.0666, 0.4327, 0.8412], ["N", 0.5162, 0.3531, 0.9404], ["Si", 0.9846, 0.2138, 0.5953], ["Si", 0.0488, 0.2171, 0.8104], ["N", 0.1289, 0.6303, 0.9821], ["O", 0.4561, 0.0204, 0.792], ["O", 0.9202, 0.3469, 0.5973], ["O", 0.0522, 0.4968, 0.4778], ["Si", 0.4165, 0.8825, 0.8121], ["O", 0.9639, 0.1755, 0.5419], ["O", 0.9988, 0.0637, 0.4741], ["Si", 0.0886, 0.891, 0.933], ["Sc", 0.8916, 0.744, 0.5466], ["Sc", 0.7008, 0.0044, 0.8905], ["O", 0.0664, 0.6762, 0.5576], ["O", 0.6946, 0.0691, 0.6521], ["Si", 0.2766, 0.8388, 0.7304], ["Sc", 0.5422, 0.2872, 0.5873], ["Sc", 0.1385, 0.1335, 0.9126], ["O", 0.7674, 0.7046, 0.4925], ["O", 0.1962, 0.2246, 0.476], ["Sc", 0.8297, 0.4974, 0.9119], ["N", 0.1765, 0.0003, 0.9576], ["O", 0.8748, 0.6905, 0.8949], ["Sc", 0.2989, 0.073, 0.5999], ["Sc", 0.4417, 0.8152, 0.9139], ["O", 0.6577, 0.511, 0.8739], ["O", 0.5993, 0.526, 0.7654], ["O", 0.399, 0.7797, 0.7075], ["Si", 0.1545, 0.9258, 0.6743], ["N", 0.5198, 0.7683, 0.8095], ["O", 0.0608, 0.9732, 0.8882], ["N", 0.7227, 0.5948, 0.9583], ["O", 0.545, 0.5332, 0.4778], ["Sc", 0.6277, 0.1058, 0.8018], ["O", 0.3908, 0.6388, 0.8945], ["O", 0.8149, 0.4012, 0.7491], ["N", 0.554, 0.9949, 0.4925], ["O", 0.1672, 0.3943, 0.5448], ["O", 0.9061, 0.1937, 0.7903], ["N", 0.1058, 0.3577, 0.7911], ["O", 0.6365, 0.3083, 0.8098], ["Sc", 0.7717, 0.4481, 0.6057], ["Sc", 0.5885, 0.1937, 0.6866], ["N", 0.6913, 0.7973, 0.751], ["Si", 0.465, 0.8153, 0.5852], ["O", 0.28, 0.4684, 0.9572], ["Sc", 0.9254, 0.5234, 0.7085], ["Sc", 0.9776, 0.9421, 0.6143], ["O", 0.3849, 0.7252, 0.618], ["Sc", 0.1629, 0.8815, 0.8446], ["O", 0.3705, 0.379, 0.4517], ["Si", 0.6757, 0.8069, 0.8055], ["Si", 0.2248, 0.3228, 0.5863], ["Si", 0.2354, 0.3735, 0.7607], ["Sc", 0.7389, 0.4792, 0.8138], ["O", 0.7908, 0.5369, 0.6646], ["O", 0.4764, 0.107, 0.6308], ["O", 0.9096, 0.6819, 0.7357], ["N", 0.1841, 0.9226, 0.6213], ["O", 0.7675, 0.6888, 0.821], ["O", 0.7645, 0.62, 0.5779], ["Sc", 0.5451, 0.6945, 0.744], ["O", 0.0225, 0.9845, 0.679], ["Si", 0.6698, 0.0762, 0.5151]]}, "definitions": "The barrier for holes is the channel's valence edge less the insulator's, and that for electrons is the insulator's conduction edge less the channel's. By our own rule, the glass's valence edge passes over one filled level for every 20 anions, which in oxides usually puts it 0.2 to 0.7 eV under the highest, and with nitrogen can put it further. Its conduction edge passes over up to as many empty levels that are spread over fewer than ten atoms.", "run_times": ["r²SCAN and HSE06 on the channel's crystal in our DFT code (8 atoms): 26 s on 16 vCPUs (Intel Xeon).", "melt, quench and vibrations of the glass with PET-MAD, 6 runs (112 atoms): 1,580 to 2,376 s each on 4 vCPUs (AMD EPYC, Intel Xeon).", "r²SCAN relaxation of the glass in our DFT code, 6 runs (112 atoms): 109 to 357 s each on 16 vCPUs (AMD EPYC, Intel Xeon).", "levels of the glass in our DFT code, once with HSE06 and twice with dielectric-dependent PBE0, 6 runs (112 atoms): 243 to 431 s each on 16 vCPUs (AMD EPYC, Intel Xeon).", "melt and quench of the insulator on the channel with PET-MAD, 10 runs (231 atoms): 549 to 1,728 s each on 16 vCPUs (AMD EPYC, Intel Xeon).", "r²SCAN relaxation of the stack in our DFT code, 10 runs (231 atoms): 118 to 275 s each on 16 vCPUs (AMD EPYC, Intel Xeon)."]}